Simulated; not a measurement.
{"formula": "BaAuAl2Sn", "space_group": "I4mm", "property": "Mössbauer parameters", "of": {"nucleus": "197Au"}, "method": {"name": "r²SCAN", "program": "our DFT code", "known_error": "Those of linear gold(I) were 11 to 38% too small, and those of square-planar gold(III) up to 1.9 mm/s off, most of all where the measured one is near zero."}, "notes": ["Spin–orbit coupling is left out, which can move the gradients at and beside Au and Sn. In our tests it moved some heavy elements' by next to nothing, and Bi's in Bi₂Se₃ by over half.", "The line was fitted to shifts from −1.47 to +2.45 mm/s, so one outside that range may be further off."], "values": {"sites": {"Au": {"isomer_shift_mm_per_s": null, "quadrupole_splitting_mm_per_s": 0.64, "Vzz_1e21_V_per_m2": 6.06, "asymmetry": 0, "Vzz_axis": "along c"}}}, "structure": {"cell": {"a": 4.587, "c": 11.646}, "sites": [["Ba", "2a", 0, 0, 0], ["Au", "2a", 0, 0, 0.3578], ["Al", "4b", 0, 0.5, 0.2568], ["Sn", "2a", 0, 0, 0.607]], "relaxed_in": "r²SCAN", "starting_structure": "a calculated one from the Open Quantum Materials Database"}, "ground_state": {"method": "r²SCAN", "program": "our DFT code", "energy_above_hull_meV_per_atom": 34, "magnetic_order": "none"}, "repeats": [{"of": "a Mössbauer calculation", "report": ["Where the record gives no value, any figure that this repeat has for it isn't a value either.", "Mössbauer parameters of ¹⁹⁷Au, by VASP in r²SCAN, for the crystal at rest and without moments. Every atom is held where it was in our DFT code's calculation of the quadrupole splitting.", "Au: quadrupole splitting +0.80 mm/s, from Vzz = +7.50 along c and η = 0.", "The isomer shift isn't repeated, since VASP gives no density at a nucleus.", "Vzz is in 10²¹ V/m², and the splitting is for Q = +547 mb.", "Spin–orbit coupling is left out, which can move the gradients at and beside Au and Sn.", "The number of sites follows from the structure, which the repeat holds, so it isn't checked.", "In our repeats of about 150 crystals, VASP's gradients of over 10²¹ V/m² at Os to Hg differed in size from those of our DFT code by a median 19%, and were the larger four times in five."]}], "notes_on_the_results": {"notes": ["The parameters are for atoms at rest. Velocities are for the γ ray of 77.3 keV. The splitting has the sign of eQVzz, for the ground level's tabulated quadrupole moment Q of +547 mb (Stone, IAEA, INDC(NDS)-0833, 2021).", "At Au the isomer shift comes out as +4.47 mm/s.", "At Au, a coarser mesh of k-points changes the quadrupole splitting by 0.03 mm/s.", "By Löwdin's projections in our DFT code, Au's d orbitals hold 9.57 electrons, and dxy + dx²−y² − (dxz + dyz)/2 − dz² is −0.04, with z along the axis of Vzz. These counts move charge from anions to cations, so they compare only between sites with like neighbours, and to about 0.03 electron. A positive imbalance makes Vzz more positive, but uneven p orbitals, which aren't counted, often outweigh it.", "The isomer shift is against a source in Pt, from the density at the nucleus by a straight line that is fitted to the measured shifts of 12 sites. It misses those by nearly a fifth of their range, so the shift isn't given as a value."]}, "run_times": {"this_property": ["Our DFT code, r²SCAN single point with electric field gradients (5 atoms, 3,888 k-points): 24 s on 4 vCPUs (Intel Xeon).", "Our DFT code, r²SCAN single point with electric field gradients on a coarser k-mesh as a check (5 atoms, 1,600 k-points): 11 s on 4 vCPUs (AMD EPYC).", "Our DFT code, r²SCAN single point (5 atoms, 864 k-points): 14 s on 4 vCPUs (AMD EPYC).", "Together these used 3.3 vCPU-minutes."]}}